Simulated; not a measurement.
{"material": "amorphous SiO₂/largely crystalline HfO₂ with an oxide layer of 75% Ba and 25% Cs", "family": "dipole layers between amorphous silica and largely crystalline hafnia", "design": {"dopant": "Ba", "codopant": "Cs", "share": 25}, "added_cations_1e14_per_cm2": {"Ba": 5.44, "Cs": 1.81}, "method": "Learned potentials made this structure. NEP89 quenched the two films, and PET-MAD relaxed them, and then, with every mass set to 25 u, melted the middle of the stack at 5000 K, held it at 3200 K for 4.5 ps, cooled it to 1400 K in 9 ps and then to 100 K, and relaxed it. r²SCAN at 500 eV (PAW, Γ point, dipole correction) then relaxed it for up to 12 steps, towards 0.12 eV/Å. Atoms tagged 0 stayed where the potentials put them, and those tagged 2 moved as one body. The undoped stacks' and crystalline oxides' values were calculated beforehand in the DFT code, with the same PAW files. A threshold shift is the vacuum step of a blank, which is the same stack with a layer of HfO₂, less this stack's.", "check_against_measurements": "This method missed its check: for six elements, differences between mean shifts were 0.32 V off, where 0.25 was allowed and predicting no change gives 0.44. That supports a large change's direction, and not its size. The other quantities are unchecked. No measured shift was compared for Ba. No measured shift was compared for Cs.", "limits": "There is no silicon channel, gate metal or fixed charge, and the layer was put at the interface by hand. The potentials have no explicit long-range electrostatics. PET-MAD's energies favour large dipoles more than r²SCAN's do, so it probably exaggerates differences between layers. The slab's free faces can set its gap. The melt's height is fixed by an assumed volume for each oxide, which the added thickness mostly repeats.", "note": "This is one small glass. Its step scatters from glass to glass by 0.6 to 1.2 V, depending on the layer, so only the mean of many is a prediction. A state's shares are as the DFT code divides it among the atoms, and another division would give other shares.", "zero_of_the_shifts": "The blank only adds HfO₂ to HfO₂, which should shift nothing, yet its vacuum step lies 0.26 ± 0.05 V from that of the stack with no layer, for an unknown cause. So the zero of these shifts is unsure by about that much, and those from the blank were mostly more negative than the measured ones.", "threshold_shift_of_all_cells_V": {"mean": -1.542, "standard_error": 0.089, "cells": 127, "mean_from_the_stack_with_no_layer": -1.273}, "r2SCAN": {"vacuum_step_hafnia_less_silica_eV": 0.184, "slab_gap_eV": 3.638, "highest_filled_state_shares": {"O": 0.95, "Si": 0.0, "Hf": 0.04, "Cs": 0.0, "Ba": 0.0}, "lowest_empty_state_shares": {"O": 0.63, "Si": 0.21, "Hf": 0.01, "Cs": 0.07, "Ba": 0.09}, "threshold_shift_V": -1.2, "largest_force_left_eV_per_angstrom": 0.089, "dopants": {"Ba": {"effective_coordination_number": 5.34, "oxygen_bond_angstrom": 2.692, "share_of_its_oxygens_on_Si": 0.31, "share_of_its_oxygens_on_Hf": 0.69}, "Cs": {"effective_coordination_number": 4.7, "oxygen_bond_angstrom": 2.91, "share_of_its_oxygens_on_Si": 0.4, "share_of_its_oxygens_on_Hf": 0.6}}, "Si_O_Si_bridges": 46, "oxygens_on_one_Si": 4, "O_O_bonds": 0}, "structure_from_the_learned_potentials": {"cell_angstrom": [10.5, 10.5, 30.0], "elements": "O Si O O O Si Si Si Si O O Si O O O O Si O O O O O O Si O Si O O O O O Si O O O O Si O O Si O O Si O Si Si O O O Si Si Si Si O Si Si O Si O O O Si Si O O O O O O O O O O Hf O O O Hf Hf Hf O O O Hf O O O O Hf Hf Hf Hf O Hf Hf O O O O O Hf Hf O O O Hf Hf Hf O O O O O O O Hf O O O O O O O Hf O O Hf Hf Hf O O Hf O O O O Hf O O O O O O Hf O Cs O Ba O O Ba O Ba Ba Cs Ba Ba O O", "tags": "100111011111110000011000110101110111101010111000010100011101000001110001222211122121211111112122112221212221222211121112211212122111221122112212111111111111111", "positions_angstrom": [[3.602, 9.058, 11.675], [4.524, 10.298, 5.892], [1.972, 4.996, 6.438], [3.227, 0.082, 9.719], [0.447, 5.709, 12.787], [1.166, 2.11, 11.229], [3.104, 3.962, 7.009], [9.803, 6.843, 12.382], [5.223, 8.83, 11.201], [1.243, 8.809, 10.168], [8.234, 6.469, 12.656], [9.262, 9.264, 13.985], [1.628, 0.564, 11.647], [7.588, 3.184, 10.529], [4.598, 0.019, 7.53], [3.506, 0.895, 5.229], [0.924, 6.164, 6.904], [7.426, 4.479, 6.286], [9.435, 8.549, 8.602], [1.909, 5.102, 10.661], [6.19, 10.1, 11.515], [1.912, 10.171, 6.834], [0.801, 6.593, 8.473], [9.848, 1.529, 6.237], [10.3, 8.016, 13.433], [6.79, 6.201, 11.934], [3.828, 8.836, 5.668], [7.948, 1.333, 12.185], [4.62, 3.964, 6.341], [10.092, 2.195, 10.916], [4.208, 3.94, 11.022], [0.137, 7.756, 9.459], [3.237, 8.404, 8.187], [1.442, 3.191, 12.472], [5.826, 5.173, 12.73], [3.064, 5.225, 13.004], [2.329, 9.826, 10.833], [7.57, 10.186, 7.486], [8.93, 3.67, 12.848], [2.565, 8.672, 6.712], [8.472, 9.374, 12.503], [9.697, 3.078, 6.643], [8.668, 2.698, 11.655], [5.855, 7.554, 11.917], [4.457, 4.281, 12.636], [2.15, 1.126, 6.112], [9.974, 0.565, 7.55], [9.91, 5.659, 6.52], [6.497, 2.114, 6.873], [2.957, 4.044, 9.97], [7.138, 0.727, 6.302], [7.822, 10.412, 11.453], [8.919, 4.444, 6.991], [8.658, 4.427, 8.61], [4.135, 9.626, 8.815], [7.326, 4.409, 9.528], [5.267, 8.796, 9.595], [1.664, 4.816, 12.234], [6.092, 4.233, 8.488], [9.982, 0.111, 14.48], [2.488, 2.455, 7.008], [8.942, 10.105, 8.368], [6.124, 3.7, 6.944], [1.508, 7.546, 6.23], [8.492, 1.073, 5.457], [7.053, 5.748, 10.404], [8.455, 10.459, 9.938], [9.956, 7.098, 10.783], [3.309, 4.565, 8.474], [6.03, 0.002, 5.356], [0.724, 1.404, 5.38], [2.122, 2.629, 10.01], [3.559, 2.79, 22.953], [5.309, 3.906, 23.234], [0.063, 5.317, 22.752], [5.303, 5.277, 24.703], [0.215, 1.553, 18.996], [7.111, 0.271, 20.622], [4.461, 6.122, 17.71], [7.062, 1.324, 24.344], [7.06, 0.067, 22.762], [1.878, 2.887, 17.172], [1.808, 0.027, 24.716], [5.142, 9.135, 17.779], [7.057, 8.041, 22.945], [8.866, 2.766, 17.208], [1.913, 9.288, 21.136], [3.106, 4.555, 18.909], [2.001, 8.157, 19.368], [5.393, 3.048, 19.533], [10.381, 5.433, 20.562], [1.892, 2.716, 19.35], [3.548, 5.317, 22.752], [9.08, 2.781, 19.188], [8.813, 3.905, 23.237], [8.806, 5.28, 24.704], [8.971, 4.026, 20.942], [5.103, 4.367, 20.995], [8.815, 0.028, 24.714], [5.31, 0.028, 24.717], [5.307, 9.158, 23.244], [3.29, 5.459, 20.707], [3.556, 0.066, 22.76], [0.286, 5.32, 15.833], [0.062, 2.79, 22.955], [3.553, 6.568, 24.338], [1.81, 3.908, 23.241], [0.086, 0.042, 20.559], [0.061, 0.068, 22.756], [0.056, 8.042, 22.948], [5.313, 2.47, 24.763], [1.802, 7.721, 24.767], [8.743, 9.346, 21.139], [1.62, 6.878, 17.833], [4.034, 6.963, 19.54], [3.561, 1.321, 24.344], [5.337, 9.383, 21.162], [0.29, 4.236, 18.928], [3.506, 9.611, 18.943], [1.812, 2.47, 24.771], [5.308, 7.718, 24.766], [9.211, 6.537, 19.533], [5.594, 4.399, 17.967], [7.055, 6.571, 24.333], [5.386, 1.451, 20.942], [7.052, 5.316, 22.748], [3.738, 0.26, 20.675], [8.808, 9.158, 23.24], [0.062, 1.319, 24.344], [0.406, 9.295, 18.994], [1.605, 6.631, 20.665], [1.5, 4.905, 17.28], [7.064, 2.791, 22.95], [8.803, 7.72, 24.765], [5.43, 0.096, 16.547], [1.816, 4.01, 21.081], [1.806, 9.158, 23.241], [3.555, 8.041, 22.954], [3.296, 5.227, 16.264], [6.171, 7.253, 17.773], [1.806, 5.278, 24.714], [8.811, 2.471, 24.771], [8.911, 1.264, 20.609], [0.056, 6.572, 24.337], [3.785, 1.917, 19.034], [4.721, 0.333, 13.814], [7.095, 2.108, 19.155], [10.07, 2.92, 14.893], [8.414, 8.668, 15.221], [1.921, 1.246, 20.757], [7.995, 0.36, 16.831], [4.501, 3.093, 13.661], [2.187, 7.082, 14.886], [6.924, 7.098, 20.46], [1.556, 0.023, 16.652], [8.695, 6.683, 16.952], [4.336, 2.858, 16.228], [3.949, 7.909, 16.66], [6.812, 9.736, 18.91]]}, "structure_after_r2SCAN": {"cell_angstrom": [10.5, 10.5, 30.0], "elements": "O Si O O O Si Si Si Si O O Si O O O O Si O O O O O O Si O Si O O O O O Si O O O O Si O O Si O O Si O Si Si O O O Si Si Si Si O Si Si O Si O O O Si Si O O O O O O O O O O Hf O O O Hf Hf Hf O O O Hf O O O O Hf Hf Hf Hf O Hf Hf O O O O O Hf Hf O O O Hf Hf Hf O O O O O O O Hf O O O O O O O Hf O O Hf Hf Hf O O Hf O O O O Hf O O O O O O Hf O Cs O Ba O O Ba O Ba Ba Cs Ba Ba O O", "tags": "100111011111110000011000110101110111101010111000010100011101000001110001222211122121211111112122112221212221222211121112211212122111221122112212111111111111111", "positions_angstrom": [[3.593, 9.045, 11.642], [4.524, 10.298, 5.892], [1.972, 4.996, 6.438], [3.211, 0.081, 9.697], [0.45, 5.732, 12.756], [1.16, 2.116, 11.212], [3.104, 3.962, 7.009], [9.794, 6.851, 12.373], [5.229, 8.84, 11.19], [1.232, 8.814, 10.155], [8.224, 6.5, 12.658], [9.295, 9.342, 13.893], [1.63, 0.572, 11.626], [7.563, 3.105, 10.447], [4.598, 0.019, 7.53], [3.506, 0.895, 5.229], [0.924, 6.164, 6.904], [7.426, 4.479, 6.286], [9.435, 8.549, 8.602], [1.892, 5.099, 10.64], [6.182, 10.116, 11.505], [1.912, 10.171, 6.834], [0.801, 6.593, 8.473], [9.848, 1.529, 6.237], [10.3, 8.049, 13.378], [6.793, 6.199, 11.935], [3.828, 8.836, 5.668], [7.957, 1.346, 12.166], [4.62, 3.964, 6.341], [10.096, 2.178, 10.854], [4.227, 3.982, 10.98], [0.13, 7.751, 9.462], [3.237, 8.404, 8.187], [1.419, 3.2, 12.448], [5.822, 5.184, 12.735], [3.064, 5.23, 12.958], [2.319, 9.83, 10.82], [7.57, 10.186, 7.486], [8.918, 3.753, 12.692], [2.565, 8.672, 6.712], [8.488, 9.375, 12.42], [9.697, 3.078, 6.643], [8.669, 2.691, 11.581], [5.857, 7.55, 11.875], [4.451, 4.295, 12.6], [2.15, 1.126, 6.112], [9.974, 0.565, 7.55], [9.91, 5.659, 6.52], [6.497, 2.114, 6.873], [2.953, 4.051, 9.967], [7.138, 0.727, 6.302], [7.813, 10.434, 11.425], [8.919, 4.444, 6.991], [8.658, 4.427, 8.61], [4.135, 9.626, 8.815], [7.324, 4.388, 9.527], [5.279, 8.813, 9.583], [1.653, 4.823, 12.218], [6.092, 4.233, 8.488], [10.064, 0.187, 14.284], [2.488, 2.455, 7.008], [8.942, 10.105, 8.368], [6.124, 3.7, 6.944], [1.508, 7.546, 6.23], [8.492, 1.073, 5.457], [7.075, 5.714, 10.417], [8.443, 10.489, 9.908], [9.945, 7.086, 10.768], [3.309, 4.565, 8.474], [6.03, 0.002, 5.356], [0.724, 1.404, 5.38], [2.131, 2.629, 10.0], [3.405, 2.991, 22.775], [5.155, 4.107, 23.056], [-0.091, 5.517, 22.574], [5.149, 5.478, 24.525], [0.067, 1.737, 18.812], [6.975, 0.448, 20.461], [4.384, 6.261, 17.549], [6.908, 1.524, 24.166], [6.906, 0.268, 22.584], [1.721, 3.065, 16.984], [1.654, 0.228, 24.538], [5.044, 9.268, 17.658], [6.903, 8.241, 22.767], [8.699, 2.946, 17.051], [1.771, 9.478, 20.944], [2.962, 4.741, 18.726], [1.852, 8.338, 19.187], [5.262, 3.188, 19.403], [10.263, 5.607, 20.404], [1.744, 2.898, 19.175], [3.394, 5.518, 22.574], [8.933, 2.961, 19.036], [8.659, 4.106, 23.059], [8.652, 5.481, 24.526], [8.814, 4.222, 20.743], [4.96, 4.54, 20.822], [8.661, 0.228, 24.536], [5.156, 0.229, 24.539], [5.153, 9.359, 23.066], [3.159, 5.64, 20.528], [3.402, 0.267, 22.582], [0.194, 5.462, 15.654], [-0.092, 2.991, 22.777], [3.399, 6.769, 24.16], [1.656, 4.108, 23.063], [-0.058, 0.223, 20.38], [-0.093, 0.269, 22.578], [-0.098, 8.243, 22.77], [5.159, 2.671, 24.586], [1.648, 7.922, 24.589], [8.595, 9.536, 20.955], [1.504, 7.093, 17.612], [3.922, 7.129, 19.358], [3.407, 1.522, 24.166], [5.179, 9.557, 20.968], [0.146, 4.433, 18.738], [3.365, 9.772, 18.75], [1.658, 2.671, 24.593], [5.154, 7.919, 24.588], [9.121, 6.753, 19.398], [5.471, 4.527, 17.82], [6.901, 6.772, 24.155], [5.226, 1.62, 20.786], [6.898, 5.517, 22.57], [3.584, 0.428, 20.502], [8.654, 9.359, 23.062], [-0.092, 1.52, 24.166], [0.273, 9.492, 18.799], [1.48, 6.812, 20.47], [1.4, 5.091, 17.112], [6.91, 2.992, 22.772], [8.649, 7.921, 24.587], [5.346, 0.241, 16.444], [1.666, 4.205, 20.892], [1.652, 9.359, 23.063], [3.401, 8.242, 22.776], [3.208, 5.379, 16.1], [6.096, 7.388, 17.624], [1.652, 5.479, 24.536], [8.657, 2.672, 24.593], [8.776, 1.45, 20.443], [-0.098, 6.773, 24.16], [3.639, 2.096, 18.858], [4.627, 0.336, 13.802], [6.955, 2.24, 19.002], [9.98, 3.082, 14.854], [8.421, 8.826, 15.14], [1.772, 1.438, 20.576], [7.915, 0.479, 16.754], [4.481, 3.074, 13.581], [2.182, 7.251, 14.754], [6.811, 7.283, 20.316], [1.473, 0.205, 16.496], [8.637, 6.83, 16.859], [4.204, 2.955, 16.154], [3.907, 8.06, 16.467], [6.707, 9.881, 18.759]]}, "run_times": ["melt and quench of 2 cells with the learned potential PET-MAD, 64 runs (159 atoms): 1,975 to 6,452 s each on 4 vCPUs (AMD EPYC, Intel Xeon).", "r²SCAN relaxation, 127 runs (159 atoms): 155 to 1,009 s each on 16 vCPUs (AMD EPYC, Intel Xeon).", "HSE06 single point, 4 runs (159 atoms): 439 to 896 s each on 16 vCPUs (AMD EPYC, Intel Xeon).", "r²SCAN relaxation (159 atoms): 468 s on 16 vCPUs (AMD EPYC)."]}